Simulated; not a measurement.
{"formula": "NaIn(BF4)2", "space_group": "P-3", "property": "spin–orbit splittings at the band edges", "method": {"name": "r²SCAN with spin–orbit coupling", "program": "dft", "known_error": "In our tests on 11 semiconductors with no atom heavier than tellurium, r²SCAN's split-off energies were typically 5% under the measured ones (in Carrier and Wei, arXiv:cond-mat/0403409), while its gaps are usually too narrow, and its spin splittings have had only one test against measurement (Sakano et al., arXiv:1205.3005)."}, "notes": ["The bands, and so the gap, were made self-consistent with spin–orbit coupling, with no atom moved.", "The crystal has an inversion, which with time reversal keeps every level twofold, so no band's spins are split.", "Coordinates of k are in the reciprocal axes of the conventional cell.", "The remaining notes are on the crystal's structure and ground state.", "The gap of a halide in r²SCAN is typically 25 to 35% too narrow, by our tests."], "structure": {"cell": {"a": 5.09, "c": 7.946}, "sites": [["Na", "1a", 0, 0, 0], ["In", "1b", 0, 0, 0.5], ["B", "2d", "1/3", "2/3", 0.2403], ["F", "2d", "1/3", "2/3", 0.4178], ["F", "6g", 0.1064, 0.3829, 0.1833]], "relaxed_in": "r²SCAN", "starting_structure": "a calculated one from the Alexandria database"}, "values": {"r²SCAN_gap_without_the_coupling_eV": 5.26, "r²SCAN_gap_with_the_coupling_eV": 5.23, "valence_top_at": "near k = (0.67, −0.33, 0.17)", "conduction_bottom_at": "A", "valence_spin_splitting_meV": 0, "valence_spin_splitting_coefficient_α_eV_Å": 0, "conduction_spin_splitting_meV": 0, "conduction_spin_splitting_coefficient_α_eV_Å": 0}, "ground_state": {"method": "r²SCAN", "program": "dft", "energy_above_hull_meV_per_atom": 8, "magnetic_order": "none"}, "notes_on_the_results": {"notes": ["Without the coupling, neither edge is a threefold level that lies clear of the other bands, so no split-off energy is given."]}, "run_times": {"this_property": ["r²SCAN+SOC single point with band energies (12 atoms, 75 k-points, with a search for the band edges over many further k-points): 10 s on 16 vCPUs (Intel Xeon)."]}}